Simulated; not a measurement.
{"formula": "CoGe", "space_group": "P2_13", "property": "magnetic moments under pressure", "method": {"name": "r²SCAN, from cells of slightly less and more volume with the shape and atoms relaxed, at 0 K", "program": "dft", "known_error": "In our tests of r²SCAN on three strongly magnetic metals, the net moment's fall with pressure was within 12% of the measured one in two of them, but three times too small in YFe₂, and in 29 crystals whose d ln m/d ln V was 1 or more, another meta-GGA found no magnetic order in half, and typically differed by a factor of two in the rest."}, "notes": ["The remaining notes are on the crystal's structure and ground state.", "A real form can lie above another if it is made at high pressure or temperature. DFT can also misrank two forms, as r²SCAN puts rutile above anatase, and hcp Co above bcc.", "r²SCAN puts the magnetic metals Cr, Fe and Co too low in energy beside many of their compounds, so one that has been made can seem unstable, most of all where that element is among its competing phases."], "caution": "The crystal's structure or ground state is in some doubt; see the notes after the results.", "values": {"log_moment_slope_with_log_volume": 12.0, "hydrostatic_bulk_modulus_GPa": 153}, "structure": {"cell": {"a": 4.587}, "sites": [["Co", "4a", 0.1138, 0.1138, 0.1138], ["Ge", "4a", 0.4103, 0.4103, 0.4103]], "relaxed_in": "r²SCAN", "starting_structure": "a calculated one from the Materials Project"}, "ground_state": {"method": "r²SCAN", "program": "dft", "energy_above_hull_meV_per_atom": 84, "magnetic_order": "antiferromagnetic", "kind_of_order_is_decided_in_this_method": false}, "notes_on_the_results": {"notes": ["With 2% less and more volume (steps of 0.02 in ln V), and the shape and atoms relaxed, in the same magnetic order, the pressure changes by +3.21 and −2.92 GPa, which is a bulk modulus of 153 GPa.", "The integral of the spin density's size, which is 0.24 μB per atom, changes by −28.19% when squeezed and by +19.85% when stretched, so d ln m/d ln V is 12.01.", "The remaining notes are on the crystal's structure and ground state.", "The crystal lies 84 meV per atom above another structure of this formula, one built by analogy with a form of NiGe, in space group Pnma.", "The magnetic order is undecided, since the lowest states are too close to rank with confidence. DFT often gives a metal weak moments that the real one lacks, so this one's may not be real.", "In its magnetic order, a distortion strains the crystal by up to 0.5% and shifts atoms by up to 0.02 Å, which is averaged out in the structure that is given."]}, "run_times": {"this_property": ["r²SCAN relaxation in a fixed cell, 9 runs (16 atoms, 8×8×8 k-mesh, spin-polarised): from 62 s (1 step) to 7.5 min (7 steps) on 16 vCPUs, summing to 27 min."]}}